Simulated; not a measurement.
{"property": "capture of carriers at a defect's level", "host": "Hf₀.₅Zr₀.₅O₂ in hafnia's polar orthorhombic form, with Hf and Zr in alternate (001) planes", "formula": "HfZrO4", "space_group": "Pc", "defect": "Al on a site of Zr next to Mg on a site of Hf", "symbol": "Al_Zr–Mg_Hf", "level": "(-1/-2)", "series": ["Capture at the levels of Al_Zr–Mg_Hf in Hf₀.₅Zr₀.₅O₂ in hafnia's polar orthorhombic form, with Hf and Zr in alternate (001) planes", "Capture at the (-1/-2) level of Al_Zr in Hf₀.₅Zr₀.₅O₂ in hafnia's polar orthorhombic form, with Hf and Zr in alternate (001) planes, alone and with a neighbouring defect", "Capture at the (-1/-2) level of Mg_Hf in Hf₀.₅Zr₀.₅O₂ in hafnia's polar orthorhombic form, with Hf and Zr in alternate (001) planes, alone and with a neighbouring defect"], "method": "Every value is calculated by DFT, and not measured, in our plane-wave PAW DFT code. Each is under its method's name: the screened hybrid HSE06; DD-r²SCAN, which is r²SCAN with a share of 1/ε∞ = 0.205 of unscreened exact exchange; the middle-range hybrid HISS; or plain r²SCAN, whose gap is too narrow. The cell has 144 sites, on r²SCAN's lattice, with one mean-value k-point and smooth cutoffs centred on 510 eV (HSE06 and HISS) and 540 eV (DD-r²SCAN and r²SCAN). Each charge's start came from a search of many sites, shapes and spins in r²SCAN and HSE06, on an earlier build. HSE06 relaxed those starts. To find two states that a downhill path joins, one charge's structure is then given the other charge and relaxed. Each method relaxed both states at those spins, and followed each along the line through the minima, with closed shells kept unpolarised. Lower electronic states were searched for at both minima's structures, and not at the other points. The points take a looser SCF tolerance than the default, which moved a test's energy by under 0.2 meV. Where the carrier leaves its orbital on the defect, the difference of the two curves is extended as a straight line. Levels have Kumagai and Oba's correction (Phys. Rev. B 89, 195205), and count from that method's own band edges. The ions beyond the cell are added, as a second vibration that a point charge displaces, to the relaxation energies, Huang–Rhys factors, light, barriers and cross-sections. Cross-sections follow Alkauskas, Yan and Van de Walle (Phys. Rev. B 90, 075202), on each method's anharmonic curves. All take HSE06's electron–phonon coupling with the bands within 26 meV of the edge, uncorrected for the cell's charge, and a point charge's Sommerfeld factor at HSE06's harmonic mean mass. That analysis is by our own code. There is no spin–orbit coupling, dispersion term, vibrational entropy or narrowing of the gap by vibrations.", "lab_check": {"result": "This kind missed most of the marks that were set before it was compared with measurements. Only its levels passed. The figures are HSE06's, mostly for Si, Ge and GaN, and no gate oxide or silicon nitride was checked.", "levels": "Passed in HSE06 and DD-r²SCAN, and missed in the other two. 55 of 57 were found, and missed by 0.13 eV on average (10% of the gap), and by up to 0.67. DD-r²SCAN's missed by 0.13, HISS's by 0.18 and r²SCAN's by 0.28. Differences within a host missed by 0.14 eV, which is 90% of their mean size, though those over 0.2 eV had the right sign in 93% of pairs. The only three in oxides (Ga₂O₃ and ZnO) were all about 0.4 eV too shallow (34 to 71% of their depth). HSE06's gaps of GaN and AlN are 8% too narrow, and the other hybrids' 5 to 16% too wide. Oxides' gaps may be further off.", "relaxation_energies": "Missed. 20 were too large by 0.17 eV on average (53% of the measured mean), as an offset and not a factor, and the other hybrids' were larger still. In GaN about 0.07 eV of that comes from how the measured ones are defined. Changes within a host were good to 28%, and those over 0.1 eV had the right sign in 96% of pairs. Ten phonon energies were 37% too low, largely as they leave out the ions beyond the cell.", "light": "Missed. All 16 energies were too low, by 0.45 eV on average (17%; DD-r²SCAN's missed by 12% and HISS's by 11%) and by up to 1.3 in ZnO, though changes over 0.2 eV within a host all had the right sign. Ten widths in GaN were within 11% on average, but their order was unreliable.", "cross_sections": "Missed badly. 30 of 44 got a value. The 16 that release under three times their relaxation energy were off by a median factor of 10, and by up to 10⁵. The other 14 were off by a median factor of about 6,000, and by up to 10¹⁰ or more, nearly all too low, as were all 7 at attractive centres.", "barriers": "Missed. The cross-sections' own had a value for only 11, which missed by 0.02 eV on average, or as much as their size. Of the 16 classical barriers on the curves, 8 were under 0.1 eV, and the rest were 0.12 to 2.3 eV. So a high barrier or a small cross-section here doesn't show that the real capture is slow."}, "known_error": "A random sample, of 69 levels of 25 defects, was repeated in HSE06 in a cell about twice as large, at one k-point. In gaps over 2 eV the levels moved by 0.3% of the gap on average, the relaxation energies by 1.5% of their mean and the barriers by 5% of theirs. In narrower gaps those were 1.3%, 7% and 27%, the last mostly in a few cases. Cross-sections typically moved under twofold, but at worst by over 10⁵ (in Ge). By the later, fuller set of those repeats, about one in nine distances between the minima, and one in seven Huang–Rhys factors, moved by 10% or more. Searching 26 crossings in all coordinates changed their barriers by about 20% of their mean, and lowered 5 by over 0.1 eV. In a small cell, VASP's HSE06 repeated 172 sums of the two relaxation energies to 0.3% of their mean in the wider gaps, and to 0.5% in the narrower. In one more it ended in another electronic state, and was 55% higher. A barrier that rests on an extended curve is rough. Searching 61 defects again, with three times the random moves, found a lower state at 7 of their 183 stable charges (4%).", "definitions": "Q is the mass-weighted distance along the straight line from the higher charge's minimum (x = 0) to the lower's (x = 1). A charge's relaxation energy is its energy at the other's structure above its own minimum. Its phonon energy is from the cell's curvature along Q about that minimum, and its Huang–Rhys factor counts the phonons in its relaxation. A barrier on the curves is the least classical energy at which the two states meet, with the carrier at its band's edge. Tunnelling or a crossing off the line can make a real activation energy far lower, and a repulsive centre's field adds to it. Marcus's is (released − λ)²/4λ, for the mean relaxation energy λ, where the two are within twofold. A capture is inverted if it releases more than the final charge's relaxation energy. Light's energies are vertical ones, between the level and that band's edge. They're given where they lie in the gap and both charges keep the carrier on the defect, and don't show that it glows. A width is at half height, for a Gaussian. It takes one vibration along the line for all those in the cell, and so is narrower than they would give wherever soft and stiff ones both take part. A cross-section is for direct capture by many phonons alone, into one final structure, and is the coefficient over √(3kT/m), with the density-of-states mass. It leaves out capture through excited or hydrogen-like states, other vibrations, Auger capture and light, so a real one can be far larger. The carrier is taken to be in its band, though many oxides trap holes by themselves. A host's atom between the sites, with an empty site beside it, has sometimes just swung aside by about 1 Å, with its bonds whole. A small v is a vacancy.", "notes_with_values_in_HSE06_unless_they_name_another_method": ["In this host HSE06 traps a hole with no defect, about 0.35 eV from its band's edge. So a defect binds one only by as much as its level is deeper than that.", "Some of these results are doubtful; see the notes after them."], "band_gap_eV": {"HSE06": 5.62, "DD-r²SCAN": 6.33, "HISS": 6.49, "r²SCAN": 4.47}, "level_above_valence_band_eV": {"HSE06": 1.82, "DD-r²SCAN": 1.9, "HISS": 2.29, "r²SCAN": 0.77}, "distance_between_the_minima_u½Å": {"HSE06": 5.18, "DD-r²SCAN": 5.13, "HISS": 5.3, "r²SCAN": 4.95}, "longest_move_of_an_atom_Å": {"HSE06": 0.91, "DD-r²SCAN": 0.89, "HISS": 0.93, "r²SCAN": 0.86}, "part_of_each_relaxation_energy_from_ions_beyond_the_cell_eV": 0.29, "states": [{"charge": -1, "net_spin_μB": 0, "structure_in_HSE06": "One O lies between the sites, with 1 O at 1.47 Å, 1 Al at 1.83 Å and 1 Mg at 2.33 Å. One Al lies 0.49 Å from a 7-fold site of Zr, with 6 O at 1.83 to 2.22 Å. One Mg lies on a 7-fold site of Hf, with 7 O at 2.05 to 2.41 Å. A 3-fold site of O is empty, 1.04 Å from the O, 2.46 Å from the Al and 2.12 Å from the Mg.", "relaxation_energy_eV": {"HSE06": 2.8, "DD-r²SCAN": 2.85, "HISS": 3.61, "r²SCAN": 1.52}, "phonon_energy_meV": {"HSE06": 73, "DD-r²SCAN": 73, "HISS": 79, "r²SCAN": 65}, "Huang_Rhys_factor": {"HSE06": 38.0, "DD-r²SCAN": 39.0, "HISS": 46.0, "r²SCAN": 22.0}}, {"charge": -2, "net_spin_μB": 1, "structure_in_HSE06": "One Al lies 0.37 Å from a 7-fold site of Zr, with 6 O at 1.91 to 2.01 Å. One Mg lies on a 7-fold site of Hf, with 7 O at 2.03 to 2.50 Å. Those two atoms are 3.91 Å apart.", "relaxation_is_a_rough_one_from_an_extended_curve_in": "HSE06 and r²SCAN", "relaxation_energy_eV": {"HSE06": 4.41, "DD-r²SCAN": 4.42, "HISS": 4.58, "r²SCAN": 4.05}, "phonon_energy_meV": {"HSE06": 33, "DD-r²SCAN": 35, "HISS": 36, "r²SCAN": 32}, "Huang_Rhys_factor": {"HSE06": 130.0, "DD-r²SCAN": 120.0, "HISS": 120.0, "r²SCAN": 120.0}}], "electron_capture": {"reaction": "Al_Zr–Mg_Hf(-1) + e⁻ → Al_Zr–Mg_Hf(-2)", "centre": "repulsive", "energy_released_eV": {"HSE06": 3.8, "DD-r²SCAN": 4.43, "HISS": 4.2, "r²SCAN": 3.69}, "barrier_rests_on_an_extended_curve_in": "HSE06, DD-r²SCAN, HISS and r²SCAN", "barrier_on_the_curves_eV": {"HSE06": 0.03, "DD-r²SCAN": 0.0, "HISS": 0.06, "r²SCAN": 0.01}, "Marcus's_barrier_eV": {"HSE06": 0.0, "DD-r²SCAN": 0.04, "HISS": 0.0}, "no_cross_section": "No usable electron–phonon coupling was obtained."}, "hole_capture": {"reaction": "Al_Zr–Mg_Hf(-2) + h⁺ → Al_Zr–Mg_Hf(-1)", "centre": "attractive", "energy_released_eV": {"HSE06": 1.82, "DD-r²SCAN": 1.9, "HISS": 2.29, "r²SCAN": 0.77}, "barrier_rests_on_an_extended_curve_in": "r²SCAN", "Marcus's_barrier_eV": {"HSE06": 0.22, "DD-r²SCAN": 0.21, "HISS": 0.2}, "absorbed_light_that_frees_the_carrier_eV": {"DD-r²SCAN": 6.32}, "no_cross_section": "No usable electron–phonon coupling was obtained."}, "agreement_between_methods": {"the_level_lies": {"in the gap's lower half": "HSE06, DD-r²SCAN, HISS and r²SCAN"}, "the_lower_barrier_on_the_curves_is": {"the electron's": "HSE06, DD-r²SCAN, HISS and r²SCAN"}, "the_electron's_capture_is": {"not inverted": "HSE06, HISS and r²SCAN", "inverted": "DD-r²SCAN"}, "the_hole's_capture_is": {"not inverted": "HSE06, DD-r²SCAN, HISS and r²SCAN"}, "range_of_λ_among_the_hybrids_as_percent_of_its_mean": 13}, "atoms_in_HSE06": {"orbital_that_takes_the_carrier": "By Löwdin's projections at x = 0.5 and one k-point, which can make like atoms differ, it has 51% on O1 (mostly p) and 32% on O2 (mostly p), and 2% on the half of the atoms that is furthest from the defect.", "bonds_and_near_distances_that_change_most_Å_from_-1_to_-2": ["O2–O1 1.467 → 2.526", "Zr1–O1 3.313 → 2.378", "O2–Al1 2.219 → 1.973", "O13–Hf1 2.298 → 2.447", "Zr2–O2 2.161 → 2.030", "O3–Al1 1.826 → 1.949"], "columns": "atom | place at x = 0, in Å from the defect's middle | move to x = 1, in Å | moments at x = 0 and 1, in μB | Bader charges likewise", "nearest_atoms": ["O1 | -0.29 0.12 0.17 | 0.89 -0.10 0.16 | 0.00 0.81 | -0.82 -0.94", "Al1 | -0.41 1.57 1.28 | -0.05 -0.19 -0.10 | 0.00 0.01 | 2.58 2.59", "Mg1 | 0.07 -1.31 -1.63 | 0.09 0.01 0.03 | 0.00 0.01 | 1.78 1.77", "O2 | -1.75 0.21 0.15 | -0.15 0.14 0.15 | 0.00 0.05 | -0.82 -1.42", "O3 | 1.03 2.34 2.08 | -0.02 -0.04 -0.04 | 0.00 0.00 | -1.50 -1.48", "O4 | -1.53 2.70 2.24 | 0.00 -0.06 -0.03 | 0.00 0.00 | -1.48 -1.46", "O5 | -0.80 0.40 2.76 | 0.01 -0.06 0.00 | 0.00 0.01 | -1.47 -1.47", "O6 | -1.19 2.62 -0.24 | 0.06 -0.01 -0.02 | 0.00 0.00 | -1.48 -1.47", "O7 | -0.88 0.28 -2.50 | 0.06 0.00 0.07 | 0.00 0.00 | -1.39 -1.41", "O8 | 1.79 -0.28 -2.41 | 0.05 -0.01 -0.02 | 0.00 0.00 | -1.40 -1.40", "O9 | -1.31 -2.38 -0.37 | 0.04 0.05 -0.01 | 0.00 0.01 | -1.40 -1.42", "O10 | 1.37 -2.51 -0.32 | 0.01 -0.09 -0.01 | 0.00 0.00 | -1.42 -1.41", "O11 | 1.19 -2.77 -2.89 | 0.01 0.01 -0.01 | 0.00 0.00 | -1.42 -1.42", "Zr1 | 2.53 -1.42 0.98 | -0.10 0.06 -0.02 | 0.00 0.00 | 2.70 2.72", "O12 | 3.13 0.31 0.15 | 0.05 0.02 0.01 | 0.00 0.06 | -1.38 -1.35", "Hf1 | -2.44 1.33 -1.65 | 0.05 -0.06 0.11 | 0.00 0.00 | 2.77 2.77", "Zr2 | -2.86 -1.49 0.91 | 0.04 0.12 -0.01 | 0.00 0.00 | 2.73 2.73", "O13 | -4.09 2.33 -2.90 | -0.03 0.01 0.00 | 0.00 0.00 | -1.39 -1.39"]}, "curves_in_HSE06": {"columns": "x | Q in u½Å | the cell's energy in eV above its own minimum, of Al_Zr–Mg_Hf(-1) | of Al_Zr–Mg_Hf(-2). Brackets mark a point that the curve leaves out, as one charge's electrons are changing their state there or before it, and a dash one that wasn't obtained.", "points": ["-0.31 | -1.60 | 2.665 | –", "-0.25 | -1.27 | 1.452 | –", "-0.18 | -0.91 | 0.636 | –", "-0.12 | -0.60 | 0.244 | (4.218)", "0.00 | 0.00 | 0.000 | (3.835)", "0.12 | 0.65 | 0.184 | 2.889", "0.25 | 1.30 | 0.596 | 1.892", "0.38 | 1.94 | 1.088 | 1.175", "0.50 | 2.59 | 1.568 | 0.698", "0.62 | 3.24 | 1.968 | 0.386", "0.75 | 3.89 | 2.246 | 0.181", "0.88 | 4.53 | 2.409 | 0.050", "1.00 | 5.18 | 2.515 | 0.000", "1.22 | 6.30 | (2.742) | 0.190", "1.38 | 7.13 | (3.104) | 0.627", "1.54 | 7.99 | (3.827) | 1.438", "1.70 | 8.81 | – | 2.677"]}, "host_crystal": {"primitive_cell_Å": ["0.0000 5.0511 0.0000", "-0.0077 0.0000 5.0781", "5.2654 0.0000 -0.0080"], "supercell_matrix": [[-2, 1, -1], [1, -2, -1], [-1, -2, 1]], "nearest_image_Å": 12.5, "means_over_directions_in_r²SCAN": {"optical_permittivity": 4.88, "static_permittivity": 23.6, "mean_longitudinal_optical_phonon_meV": 83}, "masses_of_one_band_and_valley_in_HSE06": {"electron": {"density_of_states": 1.8, "harmonic_mean": 1.8}, "hole": {"density_of_states": 2.5, "harmonic_mean": 1.7}}}, "notes_on_the_results": {"notes_with_values_in_HSE06_unless_they_name_another_method": ["At the other charge's structure Al_Zr–Mg_Hf(-1) has a lower electronic state than the one whose values are given: by 0.95 eV in HSE06 (net spin 2 μB), 1.19 eV in DD-r²SCAN (net spin 2 μB), 1.45 eV in HISS (net spin 2 μB) and 0.58 eV in r²SCAN (net spin 2 μB).", "Al_Zr–Mg_Hf(-2) is never the lowest charge (a negative U), by at least 0.15 eV: -1 and -3 are equal at 1.67 eV from the valence band's edge.", "When the search's Al_Zr–Mg_Hf(-1), which is 0.24 eV above the lowest, was given an electron, it relaxed to a state 0.73 eV above the lowest Al_Zr–Mg_Hf(-2).", "In HSE06, DD-r²SCAN, HISS and r²SCAN an atom moves by over 0.6 Å, so one straight vibration describes the change only roughly.", "In DD-r²SCAN and HISS the carrier changes its orbital on the defect between the minima. The curves keep to one orbital, so barriers beyond that change are less sure.", "In r²SCAN the relaxation energy of Al_Zr–Mg_Hf(-1) is from a calculated point that the curves leave out, where the carrier has partly spread. The extended curve passes above it, at 2.11 eV, since the spreading lowers that point and the extension can overshoot, so the hole's barrier is rough."]}, "run_times": ["HSE06 relaxation and search for lower electronic states in our DFT code, 4 runs (144 atoms): 32 to 37 s each on one H100.", "HSE06 in our DFT code: both charges' relaxations, the points of both curves, and the searches for lower electronic states (144 atoms): 417 s on one H100.", "HSE06 relaxation of the perfect supercell, and band edges in the primitive cell, in our DFT code (144 atoms): 24 s on one H200.", "HSE06 electron–phonon couplings with the band edges in our DFT code (144 atoms): 68 s on one H100.", "DD-r²SCAN in our DFT code: both charges' relaxations, the points of both curves, and the searches for lower electronic states (144 atoms): 340 s on one H100.", "DD-r²SCAN relaxation of the perfect supercell, and band edges in the primitive cell, in our DFT code (144 atoms): 24 s on one H200.", "HISS in our DFT code: both charges' relaxations, the points of both curves, and the searches for lower electronic states (144 atoms): 450 s on one H100.", "HISS relaxation of the perfect supercell, and band edges in the primitive cell, in our DFT code (144 atoms): 34 s on one H200.", "r²SCAN in our DFT code: both charges' relaxations, the points of both curves, and the searches for lower electronic states (144 atoms): 1,253 s on 32 vCPUs (AMD EPYC 9755).", "r²SCAN relaxation of the perfect supercell, and band edges in the primitive cell, in our DFT code (144 atoms): 17 s on 32 vCPUs (AMD EPYC)."]}